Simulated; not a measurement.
{"formula": "C16H26NiO2S4", "space_group": "P-1", "property": "electric field gradients and quadrupole couplings", "method": {"name": "r²SCAN+rVV10", "program": "our DFT code", "known_error": "In our tests on 74 crystals, 83 quadrupole couplings of various elements lay typically 10% from the measured ones, and within 25% four times in five, though small ones can be far off."}, "notes": ["The gradients are for atoms at rest. Vzz is the tensor's principal value of largest size. A coupling is the size of eQVzz/h, for the isotope's tabulated quadrupole moment Q (Stone, IAEA, INDC(NDS)-0833, 2021). A site's number counts its element's sites in the structure's order.", "The gradient at Ni is less sure than the known error says. In our repeats of gradients over 0.3 × 10²¹ V/m² that passed our other checks, our DFT code's and VASP's sizes differed by over a quarter at 17 of 48 sites of Ni and 12 of 44 of Ir, against 4% of all others.", "Our tests had no ²H. Where water or a CH₃, NH₃ or NH₄ group turns, a measured coupling is an average, and can be far smaller."], "caution": "Some of these results are doubtful; see the notes after them.", "values": {"sites": {"Ni": {"Vzz_1e21_V_per_m2": -16.9, "asymmetry": 0.17, "isotope": "61Ni", "quadrupole_coupling_size_MHz": 66.4, "highest_NQR_line_MHz": 33.3}, "H1": {"Vzz_1e21_V_per_m2": 2.72, "asymmetry": 0.02, "isotope": "2H", "quadrupole_coupling_size_MHz": 0.188, "highest_NQR_line_MHz": 0.142}, "H2": {"Vzz_1e21_V_per_m2": 2.69, "asymmetry": 0.02, "isotope": "2H", "quadrupole_coupling_size_MHz": 0.186, "highest_NQR_line_MHz": 0.14}, "H3": {"Vzz_1e21_V_per_m2": 2.63, "asymmetry": 0.01, "isotope": "2H", "quadrupole_coupling_size_MHz": 0.182, "highest_NQR_line_MHz": 0.137}, "H4": {"Vzz_1e21_V_per_m2": 2.74, "asymmetry": 0.03, "isotope": "2H", "quadrupole_coupling_size_MHz": 0.189, "highest_NQR_line_MHz": 0.143}, "H5": {"Vzz_1e21_V_per_m2": 2.73, "asymmetry": 0.02, "isotope": "2H", "quadrupole_coupling_size_MHz": 0.189, "highest_NQR_line_MHz": 0.143}, "H6": {"Vzz_1e21_V_per_m2": 2.75, "asymmetry": 0.02, "isotope": "2H", "quadrupole_coupling_size_MHz": 0.19, "highest_NQR_line_MHz": 0.143}, "H7": {"Vzz_1e21_V_per_m2": 2.58, "asymmetry": 0.08, "isotope": "2H", "quadrupole_coupling_size_MHz": 0.178, "highest_NQR_line_MHz": 0.137}, "H8": {"Vzz_1e21_V_per_m2": 2.72, "asymmetry": 0.02, "isotope": "2H", "quadrupole_coupling_size_MHz": 0.188, "highest_NQR_line_MHz": 0.142}, "H9": {"Vzz_1e21_V_per_m2": 2.78, "asymmetry": 0.02, "isotope": "2H", "quadrupole_coupling_size_MHz": 0.192, "highest_NQR_line_MHz": 0.145}, "H10": {"Vzz_1e21_V_per_m2": 2.81, "asymmetry": 0.02, "isotope": "2H", "quadrupole_coupling_size_MHz": 0.194, "highest_NQR_line_MHz": 0.147}, "H11": {"Vzz_1e21_V_per_m2": 2.81, "asymmetry": 0.02, "isotope": "2H", "quadrupole_coupling_size_MHz": 0.194, "highest_NQR_line_MHz": 0.147}, "H12": {"Vzz_1e21_V_per_m2": 2.67, "asymmetry": 0.02, "isotope": "2H", "quadrupole_coupling_size_MHz": 0.184, "highest_NQR_line_MHz": 0.139}, "H13": {"Vzz_1e21_V_per_m2": 2.67, "asymmetry": 0.02, "isotope": "2H", "quadrupole_coupling_size_MHz": 0.185, "highest_NQR_line_MHz": 0.139}, "C1": {"Vzz_1e21_V_per_m2": 2.49, "asymmetry": 0.92}, "C2": {"Vzz_1e21_V_per_m2": 0.7, "asymmetry": 0.8}, "C3": {"Vzz_1e21_V_per_m2": 0.64, "asymmetry": 0.78}, "C4": {"Vzz_1e21_V_per_m2": 5.73, "asymmetry": 0.02}, "C5": {"Vzz_1e21_V_per_m2": -0.24, "asymmetry": 0.66}, "C6": {"Vzz_1e21_V_per_m2": 0.6, "asymmetry": 0.77}, "C7": {"Vzz_1e21_V_per_m2": 0.64, "asymmetry": 0.96}, "C8": {"Vzz_1e21_V_per_m2": 0.38, "asymmetry": 0.58}, "O": {"Vzz_1e21_V_per_m2": 14.5, "asymmetry": 0.28, "Vzz_axis": "at 28° to its shortest bond (to C)", "isotope": "17O", "quadrupole_coupling_size_MHz": 8.97, "highest_NQR_line_MHz": 2.65}, "S1": {"Vzz_1e21_V_per_m2": 15.8, "asymmetry": 0.31, "isotope": "33S", "quadrupole_coupling_size_MHz": 26.6, "highest_NQR_line_MHz": 13.5}, "S2": {"Vzz_1e21_V_per_m2": 15.7, "asymmetry": 0.27, "isotope": "33S", "quadrupole_coupling_size_MHz": 26.3, "highest_NQR_line_MHz": 13.3}}}, "structure": {"cell": {"a": 6.542, "b": 7.874, "c": 10.243, "alpha": 105.8, "beta": 98.06, "gamma": 108.59}, "sites": [["Ni", "1a", 0, 0, 0], ["H", "2i", 0.0617, 0.7932, 0.4411], ["H", "2i", 0.0003, 0.7457, 0.1787], ["H", "2i", 0.1351, 0.0247, 0.6758], ["H", "2i", 0.1907, 0.4737, 0.943], ["H", "2i", 0.1022, 0.3872, 0.5039], ["H", "2i", 0.2391, 0.1204, 0.4735], ["H", "2i", 0.3002, 0.5834, 0.7489], ["H", "2i", 0.3552, 0.2265, 0.9179], ["H", "2i", 0.3643, 0.8425, 0.3027], ["H", "2i", 0.4886, 0.992, 0.7709], ["H", "2i", 0.4327, 0.9349, 0.5872], ["H", "2i", 0.4424, 0.3351, 0.5903], ["H", "2i", 0.5046, 0.4028, 0.8545], ["C", "2i", -0.0149, 0.6866, 0.813], ["C", "2i", 0.1602, 0.3692, 0.84], ["C", "2i", 0.1041, 0.317, 0.5824], ["C", "2i", 0.1486, 0.4582, 0.7269], ["C", "2i", 0.297, 0.1378, 0.692], ["C", "2i", 0.279, 0.2265, 0.5774], ["C", "2i", 0.3431, 0.2878, 0.8346], ["C", "2i", 0.4732, 0.0501, 0.6862], ["O", "2i", 0.0392, 0.4751, 0.2777], ["S", "2i", 0.2232, 0.2282, 0.1923], ["S", "2i", 0.2111, 0.8363, 0.9463]], "relaxed_in": "r²SCAN+rVV10", "starting_structure": "a measured one from the Crystallography Open Database"}, "ground_state": {"method": "r²SCAN+rVV10", "program": "our DFT code", "energy_above_hull_meV_per_atom": 108, "magnetic_order": "none"}, "notes_on_the_results": {"notes": ["By Löwdin's projections, O's p orbital along the axis of Vzz holds 1.28 electrons, and the two across it 1.68 each on average. These counts move charge from anions to cations, so they compare only between sites with like neighbours, and to about 0.03 electron. In our tests such counts followed large changes of a gradient, but not always those of about 10%.", "Where the asymmetry is near 1, Vzz's sign and axis say little.", "The remaining notes are on the crystal's structure and ground state.", "Its volume ends 7% smaller than in the measured structure from which it began. The calculation leaves out thermal and zero-point expansion.", "In our tests on crystals of molecules, so narrow a gap in r²SCAN+rVV10 was typically 40 to 50% narrower than HSE06's."]}, "run_times": {"this_property": ["Our DFT code, r²SCAN+rVV10 single point with electric field gradients (49 atoms, 100 k-points): 25 s on 16 vCPUs (AMD EPYC).", "Our DFT code, r²SCAN+rVV10 single point (49 atoms, 100 k-points): 30 s on 16 vCPUs (AMD EPYC).", "Together these used 15 vCPU-minutes."]}}